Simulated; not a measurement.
{"material": "amorphous B₀.₇Dy₀.₃O₁.₅ on Si", "family": "amorphous insulators on silicon, germanium and other cubic channels", "design": {"channel": "Si", "host": "B", "guest": "Dy", "share": 0.3, "nitrogen": 0}, "what": "one periodic stack of amorphous B₀.₇Dy₀.₃O₁.₅ and Si(001), with two interfaces", "formula": "Dy15B35O91Si88", "method": "A stack is periodic, with two abrupt interfaces on Si(001), and has no native oxide, interlayer, hydrogen or fixed charge. The insulator has just enough extra anions to take the electrons of the faces' cut bonds. The insulator was melted and quenched between the faces by the learned potential PET-MAD, with every mass set to 25 u, under restraints that keep the channel whole, its back bonds free of anions, the anions apart and the film unpolarised. Then r²SCAN relaxed it for up to about eight steps at one k-point, with the channel's inner planes held, and lined up the two sides by the potentials at their atoms. The insulator's edges are medians over 6 cells of the glass alone, which PET-MAD quenched and r²SCAN relaxed. They are from PBE0 with 1/ε∞ of exact exchange, in one snapshot of PET-MAD's zero-point and 300 K vibrations. The channel's edges are HSE06's at r²SCAN's lattice, with the valence edge raised as spin–orbit coupling raises r²SCAN's. The code is our DFT code, but for the channel's lattice and spin–orbit shift and the glass's ε∞, which are VASP's.", "check_against_measurements": {"summary": "This method failed its check, against internal photoemission from one group on 12 channels and photoemission from seven groups on silicon. Between channels, a change in the insulator's conduction edge over the channel's valence edge was 0.68 eV off (root mean square), where 0.5 was allowed and predicting no change gives 0.70. A change of insulator was 0.69 eV off for electrons, against 0.64, and 0.87 for holes, against 0.92. Without silica, both were about twice as far off as predicting no change. Against internal photoemission, the conduction edges of insulators other than silica lay 0.5 eV too low on silicon, on average, and 0.5 eV too high on germanium. Barriers for holes were 0.7 eV too high on average, and Al₂O₃'s and HfO₂'s on silicon 0.9 to 2.3 eV too high. Nine of the alloy channels weren't compared, SiGe among them. The channel's gap, which the barrier for electrons subtracts, is unchecked, as are the density, the permittivity and the bonds.", "properties": {}}, "known_limit": "Where our DFT code holds a lanthanide's 4f shell in the core, it uses pslibrary's PAW files with an added f projector. That projector was set by agreement with VASP, so a repeat in VASP isn't wholly independent.", "caveats": ["The potential feels no long-range field, and it sets where the ions near the interface end up, and so the interface's dipole. Melting eight pairs again in r²SCAN moved their mean barriers by up to 0.7 eV, and the standard errors leave that out.", "A stack has a gap if r²SCAN gives it over 0.3 eV at its one k-point. The others are averaged in, and the mean is unsound if they are the majority.", "The learned potential treated Dy as Y. DFT has Dy with its 4f shell in the core, so the edges leave out any 4f levels.", "By our own rule, a cell is partly crystallised if its cations' strongest Bragg peak is over half a perfect crystal's. Glassy ones have 0.15 to 0.4 of it, and some lie between.", "The hybrid's gaps of these glasses can miss those of real films by about 2 eV either way. Silica's is 9.9 eV against a measured 8.9 (Afanas'ev and Stesmans, 2000)."], "this_stack": {"electron_barrier_ev": 1.976, "hole_barrier_ev": 4.985, "r2scan_gap_at_one_k_point_ev": 1.184}, "mean_of_all_stacks": {"electron_barrier_ev": 2.708, "hole_barrier_ev": 4.253, "percent_with_a_gap": 100.0}, "partly_crystallised": false, "strongest_bragg_peak_of_the_cations": 0.134, "mean_atom_of_the_channel_faces": {"bonds_to_insulator_anions": 2.062, "bonds_to_insulator_cations": 0.0, "bonds_along_the_face": 0.0, "share_with_under_four_bonds": 0.0}, "largest_force_left_ev_angstrom": 0.448, "quench_ps": 14.4, "structure_from_learned_potential": {"lattice_angstrom": [[10.88, 0.0, 0.0], [0.0, 10.88, 0.0], [0.0, 0.0, 31.12]], "sites_fractional": [["Si", 0.0206, 0.0074, 0.4376], ["Si", 0.22, 0.2212, 0.4391], ["Si", 0.0245, 0.5185, 0.4392], ["Si", 0.2301, 0.7305, 0.437], ["Si", 0.5177, 0.0301, 0.4383], ["Si", 0.736, 0.2294, 0.4416], ["Si", 0.5377, 0.5223, 0.4373], ["Si", 0.7383, 0.7339, 0.4374], ["Si", 0.1222, 0.3704, 0.3949], ["Si", 0.373, 0.1288, 0.3937], ["Si", 0.1289, 0.8728, 0.3923], ["Si", 0.3795, 0.6216, 0.3968], ["Si", 0.6345, 0.3726, 0.3947], ["Si", 0.8766, 0.1224, 0.3963], ["Si", 0.6249, 0.8791, 0.3964], ["Si", 0.8791, 0.6232, 0.3945], ["Si", 0.9968, 0.2491, 0.3506], ["Si", 0.253, 0.0004, 0.3495], ["Si", 0.9993, 0.7503, 0.3497], ["Si", 0.2521, 0.4967, 0.3517], ["Si", 0.4998, 0.2544, 0.3505], ["Si", 0.7513, 0.9994, 0.351], ["Si", 0.5004, 0.7515, 0.3517], ["Si", 0.7536, 0.5002, 0.35], ["Si", 0.125, 0.125, 0.3059], ["Si", 0.375, 0.375, 0.3059], ["Si", 0.125, 0.625, 0.3059], ["Si", 0.375, 0.875, 0.3059], ["Si", 0.625, 0.125, 0.3059], ["Si", 0.875, 0.375, 0.3059], ["Si", 0.625, 0.625, 0.3059], ["Si", 0.875, 0.875, 0.3059], ["Si", 0.0, 0.0, 0.2622], ["Si", 0.25, 0.25, 0.2622], ["Si", 0.0, 0.5, 0.2622], ["Si", 0.25, 0.75, 0.2622], ["Si", 0.5, 0.0, 0.2622], ["Si", 0.75, 0.25, 0.2622], ["Si", 0.5, 0.5, 0.2622], ["Si", 0.75, 0.75, 0.2622], ["Si", 0.125, 0.375, 0.2185], ["Si", 0.375, 0.125, 0.2185], ["Si", 0.125, 0.875, 0.2185], ["Si", 0.375, 0.625, 0.2185], ["Si", 0.625, 0.375, 0.2185], ["Si", 0.875, 0.125, 0.2185], ["Si", 0.625, 0.875, 0.2185], ["Si", 0.875, 0.625, 0.2185], ["Si", 0.0, 0.25, 0.1748], ["Si", 0.25, 0.0, 0.1748], ["Si", 0.0, 0.75, 0.1748], ["Si", 0.25, 0.5, 0.1748], ["Si", 0.5, 0.25, 0.1748], ["Si", 0.75, 0.0, 0.1748], ["Si", 0.5, 0.75, 0.1748], ["Si", 0.75, 0.5, 0.1748], ["Si", 0.125, 0.125, 0.1311], ["Si", 0.375, 0.375, 0.1311], ["Si", 0.125, 0.625, 0.1311], ["Si", 0.375, 0.875, 0.1311], ["Si", 0.625, 0.125, 0.1311], ["Si", 0.875, 0.375, 0.1311], ["Si", 0.625, 0.625, 0.1311], ["Si", 0.875, 0.875, 0.1311], ["Si", 0.0019, 0.9948, 0.0892], ["Si", 0.2588, 0.2504, 0.0864], ["Si", 0.0006, 0.4997, 0.0886], ["Si", 0.2499, 0.7539, 0.0855], ["Si", 0.4932, 0.0041, 0.0868], ["Si", 0.7442, 0.255, 0.0897], ["Si", 0.5042, 0.4966, 0.0847], ["Si", 0.7503, 0.7452, 0.0863], ["Si", 0.1344, 0.3818, 0.0463], ["Si", 0.3786, 0.131, 0.0372], ["Si", 0.118, 0.8774, 0.0403], ["Si", 0.3774, 0.6277, 0.0424], ["Si", 0.622, 0.3583, 0.0409], ["Si", 0.8751, 0.1273, 0.052], ["Si", 0.6208, 0.8762, 0.0465], ["Si", 0.8696, 0.608, 0.0423], ["Si", 0.0012, 0.2516, 0.0114], ["Si", 0.1979, 0.0471, 0.9995], ["Si", 0.0134, 0.7178, 0.0011], ["Si", 0.2308, 0.5252, 0.9998], ["Si", 0.521, 0.1523, 0.975], ["Si", 0.7485, 0.01, 0.0093], ["Si", 0.496, 0.7617, 0.9998], ["Si", 0.7833, 0.4392, 0.9985], ["O", 0.842, 0.6651, 0.8557], ["O", 0.307, 0.2195, 0.6734], ["B", 0.1778, 0.4169, 0.6038], ["O", 0.9763, 0.6228, 0.7383], ["O", 0.2409, 0.6707, 0.7491], ["O", 0.7864, 0.845, 0.7044], ["O", 0.7268, 0.2893, 0.7523], ["O", 0.5513, 0.3891, 0.8221], ["B", 0.3778, 0.1073, 0.8311], ["O", 0.6337, 0.6506, 0.7198], ["O", 0.9484, 0.8056, 0.5398], ["B", 0.7407, 0.8396, 0.6625], ["O", 0.8674, 0.0792, 0.8447], ["B", 0.4345, 0.9052, 0.8019], ["O", 0.4394, 0.2389, 0.546], ["B", 0.3301, 0.5779, 0.7386], ["B", 0.2547, 0.2825, 0.8254], ["O", 0.1513, 0.8261, 0.789], ["B", 0.9394, 0.0831, 0.8084], ["O", 0.5797, 0.5444, 0.6538], ["O", 0.8382, 0.4887, 0.7769], ["O", 0.4809, 0.1784, 0.824], ["O", 0.5316, 0.2695, 0.6155], ["B", 0.0585, 0.8742, 0.8149], ["O", 0.8181, 0.3008, 0.5997], ["O", 0.8437, 0.9214, 0.9812], ["B", 0.9258, 0.5104, 0.7451], ["Dy", 0.8692, 0.3982, 0.5334], ["Dy", 0.1006, 0.9264, 0.7258], ["O", 0.4292, 0.5587, 0.7636], ["B", 0.0417, 0.8338, 0.6345], ["O", 0.252, 0.9952, 0.9536], ["Dy", 0.3484, 0.0603, 0.5346], ["B", 0.7429, 0.591, 0.8405], ["O", 0.2715, 0.2781, 0.4829], ["O", 0.9955, 0.7399, 0.6106], ["O", 0.1874, 0.1402, 0.5668], ["Dy", 0.1, 0.5772, 0.6865], ["O", 0.5436, 0.7632, 0.5744], ["B", 0.4639, 0.3023, 0.8155], ["B", 0.9287, 0.7206, 0.5721], ["O", 0.9724, 0.3989, 0.8691], ["O", 0.0256, 0.9883, 0.7994], ["O", 0.4764, 0.9757, 0.5848], ["O", 0.5961, 0.8246, 0.8999], ["O", 0.3008, 0.4749, 0.9569], ["O", 0.9248, 0.0145, 0.7136], ["O", 0.4824, 0.7965, 0.8122], ["O", 0.7001, 0.1937, 0.6852], ["B", 0.5012, 0.3023, 0.5754], ["O", 0.7229, 0.2286, 0.8696], ["O", 0.1291, 0.6243, 0.4481], ["O", 0.4555, 0.9385, 0.7587], ["O", 0.6552, 0.6245, 0.8121], ["O", 0.5183, 0.272, 0.9461], ["O", 0.7465, 0.4812, 0.9494], ["O", 0.805, 0.7791, 0.4823], ["B", 0.8825, 0.7711, 0.8342], ["O", 0.1366, 0.3583, 0.5639], ["O", 0.9648, 0.9308, 0.4786], ["O", 0.5425, 0.3283, 0.7162], ["O", 0.8077, 0.861, 0.909], ["B", 0.7541, 0.1096, 0.8648], ["Dy", 0.9028, 0.5416, 0.9113], ["O", 0.1, 0.7993, 0.6721], ["O", 0.7857, 0.2827, 0.4859], ["O", 0.9851, 0.4698, 0.4853], ["O", 0.3484, 0.8379, 0.5496], ["B", 0.108, 0.2295, 0.5632], ["O", 0.289, 0.0372, 0.7203], ["O", 0.39, 0.8381, 0.9725], ["O", 0.731, 0.936, 0.6372], ["O", 0.6648, 0.1085, 0.9825], ["Dy", 0.4193, 0.3882, 0.6621], ["B", 0.2827, 0.4562, 0.9137], ["B", 0.214, 0.7098, 0.7908], ["Dy", 0.6543, 0.812, 0.7668], ["O", 0.5236, 0.4303, 0.5619], ["O", 0.2991, 0.5188, 0.7015], ["B", 0.9052, 0.8373, 0.4998], ["Dy", 0.6561, 0.6141, 0.5875], ["O", 0.9063, 0.3493, 0.9854], ["Dy", 0.8898, 0.2233, 0.7117], ["O", 0.6924, 0.5016, 0.5252], ["O", 0.7311, 0.0014, 0.7519], ["O", 0.0024, 0.805, 0.845], ["O", 0.1317, 0.0785, 0.6743], ["B", 0.6923, 0.9027, 0.896], ["O", 0.3471, 0.3406, 0.8039], ["O", 0.5538, 0.6106, 0.8958], ["O", 0.98, 0.2129, 0.5613], ["O", 0.4878, 0.0124, 0.6888], ["O", 0.3024, 0.4313, 0.6038], ["O", 0.6785, 0.0154, 0.8782], ["O", 0.2475, 0.6579, 0.8268], ["B", 0.4157, 0.9995, 0.722], ["O", 0.9411, 0.7449, 0.9527], ["O", 0.9658, 0.4143, 0.7183], ["O", 0.022, 0.9565, 0.6234], ["B", 0.8618, 0.8454, 0.9475], ["Dy", 0.6268, 0.4791, 0.7584], ["O", 0.2668, 0.1636, 0.8392], ["B", 0.2511, 0.1224, 0.6865], ["O", 0.5031, 0.458, 0.4861], ["B", 0.913, 0.2272, 0.5996], ["O", 0.6315, 0.6335, 0.4508], ["O", 0.3757, 0.4474, 0.8857], ["B", 0.5798, 0.7101, 0.9194], ["O", 0.4479, 0.9929, 0.4811], ["B", 0.0414, 0.067, 0.6418], ["B", 0.0967, 0.395, 0.8676], ["O", 0.1479, 0.3424, 0.8325], ["B", 0.812, 0.9617, 0.7237], ["O", 0.7504, 0.4815, 0.8626], ["B", 0.3716, 0.9541, 0.957], ["O", 0.27, 0.7937, 0.4824], ["O", 0.1569, 0.449, 0.9017], ["O", 0.6267, 0.1289, 0.4503], ["O", 0.3201, 0.6227, 0.5276], ["O", 0.7004, 0.7209, 0.6505], ["B", 0.5797, 0.4586, 0.5215], ["O", 0.8157, 0.8261, 0.8052], ["O", 0.3791, 0.9829, 0.8303], ["Dy", 0.8352, 0.3246, 0.8199], ["O", 0.0927, 0.1512, 0.986], ["Dy", 0.5916, 0.0761, 0.6359], ["Dy", 0.4366, 0.6003, 0.835], ["Dy", 0.3183, 0.4229, 0.5286], ["B", 0.3145, 0.7429, 0.5203], ["O", 0.4662, 0.0317, 0.9486], ["O", 0.0969, 0.4542, 0.6326], ["B", 0.4628, 0.8547, 0.5711], ["O", 0.1159, 0.6166, 0.9835], ["O", 0.5884, 0.7018, 0.9637], ["O", 0.8547, 0.6218, 0.5708], ["O", 0.1245, 0.1082, 0.4543], ["Dy", 0.5892, 0.3968, 0.9008], ["B", 0.6344, 0.6362, 0.6765], ["O", 0.9438, 0.183, 0.7827], ["O", 0.9642, 0.1679, 0.6371], ["B", 0.6495, 0.2622, 0.7172]]}, "structure_after_r2scan": {"lattice_angstrom": [[10.88, 0.0, 0.0], [0.0, 10.88, 0.0], [0.0, 0.0, 31.12]], "sites_fractional": [["Si", 0.0212, 0.0071, 0.4365], ["Si", 0.2216, 0.2201, 0.4381], ["Si", 0.0251, 0.5208, 0.4377], ["Si", 0.2304, 0.7304, 0.4364], ["Si", 0.5168, 0.0318, 0.4364], ["Si", 0.7351, 0.2289, 0.4386], ["Si", 0.5387, 0.5253, 0.4346], ["Si", 0.7394, 0.7351, 0.4359], ["Si", 0.123, 0.3709, 0.3952], ["Si", 0.3728, 0.1294, 0.3926], ["Si", 0.129, 0.8722, 0.3921], ["Si", 0.3789, 0.6234, 0.3959], ["Si", 0.6343, 0.3736, 0.3935], ["Si", 0.8776, 0.1217, 0.3956], ["Si", 0.625, 0.8799, 0.3962], ["Si", 0.88, 0.625, 0.3939], ["Si", 0.9979, 0.2492, 0.3503], ["Si", 0.2527, 0.0004, 0.349], ["Si", 0.9999, 0.751, 0.349], ["Si", 0.2518, 0.4969, 0.3512], ["Si", 0.4998, 0.2545, 0.3497], ["Si", 0.7514, 0.9994, 0.3505], ["Si", 0.5016, 0.7523, 0.3511], ["Si", 0.7543, 0.501, 0.3494], ["Si", 0.125, 0.125, 0.3059], ["Si", 0.375, 0.375, 0.3059], ["Si", 0.125, 0.625, 0.3059], ["Si", 0.375, 0.875, 0.3059], ["Si", 0.625, 0.125, 0.3059], ["Si", 0.875, 0.375, 0.3059], ["Si", 0.625, 0.625, 0.3059], ["Si", 0.875, 0.875, 0.3059], ["Si", 0.0, 0.0, 0.2622], ["Si", 0.25, 0.25, 0.2622], ["Si", 0.0, 0.5, 0.2622], ["Si", 0.25, 0.75, 0.2622], ["Si", 0.5, 0.0, 0.2622], ["Si", 0.75, 0.25, 0.2622], ["Si", 0.5, 0.5, 0.2622], ["Si", 0.75, 0.75, 0.2622], ["Si", 0.125, 0.375, 0.2185], ["Si", 0.375, 0.125, 0.2185], ["Si", 0.125, 0.875, 0.2185], ["Si", 0.375, 0.625, 0.2185], ["Si", 0.625, 0.375, 0.2185], ["Si", 0.875, 0.125, 0.2185], ["Si", 0.625, 0.875, 0.2185], ["Si", 0.875, 0.625, 0.2185], ["Si", 0.0, 0.25, 0.1748], ["Si", 0.25, 0.0, 0.1748], ["Si", 0.0, 0.75, 0.1748], ["Si", 0.25, 0.5, 0.1748], ["Si", 0.5, 0.25, 0.1748], ["Si", 0.75, 0.0, 0.1748], ["Si", 0.5, 0.75, 0.1748], ["Si", 0.75, 0.5, 0.1748], ["Si", 0.125, 0.125, 0.1311], ["Si", 0.375, 0.375, 0.1311], ["Si", 0.125, 0.625, 0.1311], ["Si", 0.375, 0.875, 0.1311], ["Si", 0.625, 0.125, 0.1311], ["Si", 0.875, 0.375, 0.1311], ["Si", 0.625, 0.625, 0.1311], ["Si", 0.875, 0.875, 0.1311], ["Si", 0.9993, 0.9967, 0.0889], ["Si", 0.2561, 0.2539, 0.0858], ["Si", 0.9982, 0.5018, 0.0877], ["Si", 0.2479, 0.7561, 0.0852], ["Si", 0.4909, 0.0057, 0.0864], ["Si", 0.741, 0.2588, 0.0899], ["Si", 0.5045, 0.4971, 0.0848], ["Si", 0.7486, 0.7462, 0.0855], ["Si", 0.1305, 0.3844, 0.0448], ["Si", 0.3731, 0.1322, 0.037], ["Si", 0.114, 0.8798, 0.0393], ["Si", 0.3763, 0.6289, 0.0422], ["Si", 0.6105, 0.3513, 0.0398], ["Si", 0.8713, 0.1308, 0.0526], ["Si", 0.6188, 0.8787, 0.0454], ["Si", 0.8653, 0.6076, 0.04], ["Si", 0.9955, 0.253, 0.0105], ["Si", 0.1929, 0.0492, 0.999], ["Si", 0.0094, 0.7208, 0.0008], ["Si", 0.2269, 0.5308, 0.9992], ["Si", 0.5135, 0.1562, 0.9758], ["Si", 0.7437, 0.0181, 0.009], ["Si", 0.4917, 0.765, 0.9988], ["Si", 0.7735, 0.435, 0.9995], ["O", 0.8268, 0.6744, 0.8584], ["O", 0.2929, 0.2428, 0.6742], ["B", 0.1749, 0.4194, 0.6007], ["O", 0.9832, 0.6081, 0.7347], ["O", 0.2501, 0.7128, 0.7467], ["O", 0.8054, 0.8414, 0.701], ["O", 0.7158, 0.2902, 0.7536], ["O", 0.5273, 0.4069, 0.8163], ["B", 0.3531, 0.1213, 0.8095], ["O", 0.6428, 0.655, 0.7173], ["O", 0.9493, 0.8043, 0.539], ["B", 0.7494, 0.8468, 0.6602], ["O", 0.8567, 0.107, 0.8461], ["B", 0.4385, 0.9172, 0.7862], ["O", 0.4317, 0.2578, 0.5474], ["B", 0.3258, 0.6079, 0.7344], ["B", 0.2256, 0.2951, 0.8184], ["O", 0.1348, 0.8354, 0.7896], ["B", 0.9333, 0.0945, 0.8107], ["O", 0.5716, 0.5609, 0.6509], ["O", 0.8397, 0.4862, 0.7755], ["O", 0.4537, 0.1979, 0.8071], ["O", 0.5238, 0.296, 0.6163], ["B", 0.0443, 0.8828, 0.8168], ["O", 0.7833, 0.2311, 0.5983], ["O", 0.841, 0.9346, 0.9796], ["B", 0.9244, 0.4991, 0.742], ["Dy", 0.8646, 0.3962, 0.5288], ["Dy", 0.138, 0.9178, 0.7215], ["O", 0.4249, 0.5767, 0.7577], ["B", 0.0503, 0.83, 0.6308], ["O", 0.2483, 0.9995, 0.9527], ["Dy", 0.3443, 0.0797, 0.5308], ["B", 0.7318, 0.6002, 0.841], ["O", 0.2751, 0.2707, 0.4835], ["O", 0.0028, 0.7319, 0.6087], ["O", 0.1742, 0.139, 0.5675], ["Dy", 0.0876, 0.5815, 0.6775], ["O", 0.5562, 0.7881, 0.5679], ["B", 0.4371, 0.3245, 0.8084], ["B", 0.9282, 0.7198, 0.5709], ["O", 0.9615, 0.416, 0.8749], ["O", 0.0154, 0.9991, 0.8051], ["O", 0.4879, 0.9998, 0.5774], ["O", 0.5875, 0.8371, 0.8981], ["O", 0.3006, 0.4839, 0.9559], ["O", 0.9593, 0.0001, 0.7119], ["O", 0.4836, 0.8141, 0.8029], ["O", 0.6962, 0.2078, 0.6843], ["B", 0.4923, 0.3247, 0.5761], ["O", 0.7019, 0.2441, 0.868], ["O", 0.1325, 0.6224, 0.4499], ["O", 0.482, 0.9433, 0.7442], ["O", 0.6533, 0.6343, 0.8092], ["O", 0.5052, 0.2693, 0.9432], ["O", 0.73, 0.4745, 0.9493], ["O", 0.807, 0.7791, 0.481], ["B", 0.8678, 0.7839, 0.8389], ["O", 0.1449, 0.3591, 0.5601], ["O", 0.9663, 0.9322, 0.4786], ["O", 0.5392, 0.3431, 0.7144], ["O", 0.7992, 0.8714, 0.9085], ["B", 0.7392, 0.1262, 0.8653], ["Dy", 0.8825, 0.5545, 0.9168], ["O", 0.1124, 0.7966, 0.6677], ["O", 0.7854, 0.281, 0.4836], ["O", 0.9811, 0.4717, 0.4839], ["O", 0.3547, 0.8545, 0.547], ["B", 0.1039, 0.2352, 0.5636], ["O", 0.3083, 0.0462, 0.713], ["O", 0.3817, 0.8378, 0.9722], ["O", 0.7441, 0.9471, 0.637], ["O", 0.6602, 0.1143, 0.9811], ["Dy", 0.4114, 0.4062, 0.6627], ["B", 0.2816, 0.4654, 0.9129], ["B", 0.2115, 0.7292, 0.7895], ["Dy", 0.6641, 0.8186, 0.7634], ["O", 0.5162, 0.4494, 0.5602], ["O", 0.284, 0.5487, 0.6984], ["B", 0.9065, 0.8375, 0.4987], ["Dy", 0.6475, 0.6293, 0.5838], ["O", 0.8975, 0.347, 0.9838], ["Dy", 0.8791, 0.2088, 0.7153], ["O", 0.6911, 0.5027, 0.5241], ["O", 0.7635, 0.0105, 0.7452], ["O", 0.991, 0.8098, 0.8465], ["O", 0.151, 0.0692, 0.666], ["B", 0.6844, 0.9146, 0.8955], ["O", 0.318, 0.3699, 0.8042], ["O", 0.5513, 0.6237, 0.8915], ["O", 0.9739, 0.2339, 0.5641], ["O", 0.5001, 0.0409, 0.6757], ["O", 0.2964, 0.4481, 0.6026], ["O", 0.6702, 0.0285, 0.8782], ["O", 0.2459, 0.6681, 0.8234], ["B", 0.437, 0.0148, 0.7096], ["O", 0.9339, 0.7534, 0.952], ["O", 0.9496, 0.4017, 0.7143], ["O", 0.0282, 0.9495, 0.6191], ["B", 0.8566, 0.8559, 0.947], ["Dy", 0.6289, 0.4857, 0.7578], ["O", 0.2387, 0.1701, 0.8173], ["B", 0.2563, 0.132, 0.6816], ["O", 0.5015, 0.462, 0.484], ["B", 0.9007, 0.2026, 0.5994], ["O", 0.6326, 0.6347, 0.4499], ["O", 0.3746, 0.4609, 0.8845], ["B", 0.573, 0.7213, 0.9168], ["O", 0.4447, 0.0017, 0.4797], ["B", 0.0506, 0.0601, 0.6379], ["B", 0.0853, 0.4055, 0.8701], ["O", 0.1194, 0.3427, 0.8339], ["B", 0.8429, 0.9548, 0.7197], ["O", 0.737, 0.4879, 0.8605], ["B", 0.3669, 0.956, 0.9575], ["O", 0.2712, 0.7992, 0.481], ["O", 0.1572, 0.455, 0.901], ["O", 0.6264, 0.1296, 0.4488], ["O", 0.331, 0.6354, 0.5278], ["O", 0.6962, 0.7337, 0.6477], ["B", 0.576, 0.4668, 0.5195], ["O", 0.7994, 0.8448, 0.8114], ["O", 0.3599, 0.9974, 0.8058], ["Dy", 0.8385, 0.3328, 0.8234], ["O", 0.0867, 0.1525, 0.9848], ["Dy", 0.6235, 0.1051, 0.6245], ["Dy", 0.434, 0.6083, 0.8315], ["Dy", 0.3164, 0.4338, 0.525], ["B", 0.3211, 0.7552, 0.519], ["O", 0.465, 0.0292, 0.9507], ["O", 0.0857, 0.4437, 0.6284], ["B", 0.4727, 0.8786, 0.5652], ["O", 0.1126, 0.6218, 0.9813], ["O", 0.5817, 0.7085, 0.9607], ["O", 0.8475, 0.6268, 0.5716], ["O", 0.1245, 0.1084, 0.4537], ["Dy", 0.5772, 0.4025, 0.9019], ["B", 0.6339, 0.6469, 0.6739], ["O", 0.9416, 0.1909, 0.7833], ["O", 0.9661, 0.1549, 0.6359], ["B", 0.6436, 0.2719, 0.7168]]}, "definitions": "The barrier for holes is the channel's valence edge less the insulator's, and that for electrons is the insulator's conduction edge less the channel's. By our own rule, the glass's valence edge passes over one filled level for every 20 anions, which in oxides usually puts it 0.2 to 0.7 eV under the highest, and with nitrogen can put it further. Its conduction edge passes over up to as many empty levels that are spread over fewer than ten atoms.", "run_times": ["r²SCAN and HSE06 on the channel's crystal in our DFT code (8 atoms): 26 s on 16 vCPUs (Intel Xeon).", "melt, quench and vibrations of the glass with PET-MAD, 6 runs (125 atoms): 1,876 to 4,051 s each on 4 vCPUs (AMD EPYC, Intel Xeon).", "r²SCAN relaxation of the glass in our DFT code, 6 runs (125 atoms): 214 to 1,326 s each on 16 vCPUs (AMD EPYC, Intel Xeon).", "levels of the glass in our DFT code, once with HSE06 and twice with dielectric-dependent PBE0, 6 runs (125 atoms): 291 to 507 s each on 16 vCPUs (AMD EPYC, Intel Xeon).", "melt and quench of the insulator on the channel with PET-MAD, 10 runs (229 atoms): 967 to 2,724 s each on 16 vCPUs (AMD EPYC, Intel Xeon).", "r²SCAN relaxation of the stack in our DFT code, 10 runs (229 atoms): 106 to 432 s each on 16 vCPUs (AMD EPYC, Intel Xeon)."]}